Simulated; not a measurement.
{"formula": "ScZrZn3", "space_group": "Cmcm", "property": "magnetic ground state among collinear orders", "method": {"name": "r²SCAN", "program": "dft", "known_error": "On metals with no moment on V to Ni or in an f shell in our tests, it told rightly whether a magnet has a net moment or is an antiferromagnet in 4 of 7, gave moments to 7 of 18 that have no magnetic order, and made weak magnets' moments several times too large. Its competing phases and elements may have used any of our builds. Put on one zero, their energies agreed within 0.13 meV per atom in nine of ten, but about one magnetic run in fifty ended in another state."}, "notes": ["The moments are spins alone, and a site's is that within a sphere whose radius is about 0.4 of its atom's shortest bond."], "caution": "Some of these results are doubtful; see the notes after them.", "values": {"magnetic_order": "antiferromagnetic", "kind_of_order_is_decided_in_this_method": false, "net_moment_μB_per_formula_unit": 0.0, "site_moments_μB": {"Sc": [0.19, -0.19]}, "list_of_orders": [{"order": "the ground state's order (spins opposed in all of the Sc–Sc pairs at 11.00 Å)", "energy_meV_per_magnetic_atom": -0.7}, {"order": "parallel spins", "energy_meV_per_magnetic_atom": 0}, {"order": "no moments", "energy_meV_per_magnetic_atom": 4.6}]}, "structure": {"cell": {"a": 3.263, "b": 25.576, "c": 4.268}, "sites": [["Sc", "4c", 0, 0.2109, 0.25], ["Zr", "4c", 0, 0.9273, 0.25], ["Zn", "4c", 0, 0.3269, 0.25], ["Zn", "4c", 0, 0.5236, 0.25], ["Zn", "4c", 0, 0.6196, 0.25]], "relaxed_in": "r²SCAN", "starting_structure": "a calculated one from the Alexandria database"}, "ground_state": {"method": "r²SCAN", "program": "dft", "energy_above_hull_meV_per_atom": 50}, "notes_on_the_results": {"notes": ["By their coarse meshes of k-points, the list's energies can be several meV off.", "The magnetic order is undecided, since the lowest states are too close to rank with confidence. One of them has a net moment of 0.4 μB per formula unit, and the values are for another. Spins are parallel out to 10.98 Å, and opposed in all of the Sc–Sc pairs at 11.00 Å and in all at 11.47 Å. The spins form (010) layers 2.0 to 10.8 Å apart, two up and two down. DFT often gives a metal weak moments that the real one lacks, so this one's may not be real.", "This is the lowest state found from nine collinear starts. The list's distances and energies, per Sc, are from rougher runs with fewer k-points, on the structure relaxed from parallel spins. With the full k-points, and relaxed only where that promised a gain, this state lies 0.7 meV per Sc below parallel spins. Relaxing this order promised next to no gain, so its structure is the one to which the parallel start relaxed."]}}